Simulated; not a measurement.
{"formula": "Ba2AsBr", "space_group": "R-3m", "property": "electric field gradients and quadrupole couplings", "method": {"name": "r²SCAN+rVV10", "program": "dft", "known_error": "In our tests on 74 crystals, 83 quadrupole couplings of various elements lay typically 10% from the measured ones, and within 25% four times in five, though small ones can be far off."}, "notes": ["The gradients are for atoms at rest. Vzz is the tensor's principal value of largest size. A coupling is the size of eQVzz/h, for the isotope's tabulated quadrupole moment Q (Stone, IAEA, INDC(NDS)-0833, 2021).", "The remaining notes are on the crystal's structure and ground state.", "The gap in r²SCAN+rVV10 is typically 20 to 30% too narrow, by our tests."], "structure": {"cell": {"a": 4.759, "c": 23.277}, "sites": [["Ba", "6c", 0, 0, 0.2599], ["As", "3a", 0, 0, 0], ["Br", "3b", 0, 0, 0.5]], "relaxed_in": "r²SCAN+rVV10", "starting_structure": "a calculated one, made by putting other elements into a structure from the Materials Project or the Crystallography Open Database and relaxing it with the learned potential PET-OMat"}, "values": {"sites": {"Ba": {"Vzz_1e21_V_per_m2": 4.37, "asymmetry": 0.0, "isotope": "137Ba", "quadrupole_coupling_size_MHz": 24.9, "highest_NQR_line_MHz": 12.5}, "As": {"Vzz_1e21_V_per_m2": 3.26, "asymmetry": 0.0, "isotope": "75As", "quadrupole_coupling_size_MHz": 24.5, "highest_NQR_line_MHz": 12.2}, "Br": {"Vzz_1e21_V_per_m2": -2.52, "asymmetry": 0.0, "Vzz_axis": "along c", "isotope": "79Br", "quadrupole_coupling_size_MHz": 18.8, "highest_NQR_line_MHz": 9.39}}}, "ground_state": {"method": "r²SCAN+rVV10", "program": "dft", "energy_above_hull_meV_per_atom": 0, "magnetic_order": "none"}, "notes_on_the_results": {"notes": ["By Löwdin's projections, Br's p orbital along the axis of Vzz holds 1.81 electrons, and the two across it 1.81 each on average. These counts move charge from anions to cations, so they compare only between sites with like neighbours, and to about 0.03 electron. In our tests an imbalance of under 0.2 electron followed the gradient poorly."]}, "run_times": {"this_property": ["r²SCAN+rVV10 single point with electric field gradients (4 atoms, 256 k-points): 16 s on 4 vCPUs (Intel Xeon).", "r²SCAN+rVV10 single point (4 atoms, 256 k-points): 16 s on 4 vCPUs (Intel Xeon).", "Together these used 2.1 vCPU-minutes."]}}